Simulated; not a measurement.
{"formula": "RbIn5Br6", "space_group": "C2/m", "property": "band gap", "method": {"name": "HSE06, without phonons or spin–orbit coupling, but for the values that name the coupling", "program": "dft", "known_error": "In our tests on 31 oxides and halides of Zn, Cd, Ga, In, Ge, Sn or Sb, HSE06's gap was nearly always narrower than the measured one, by 0.55 eV on average."}, "notes": ["Coordinates of k are in the reciprocal axes of the conventional cell."], "values": {"band_gap_eV": 2.14, "gap_type": "indirect", "valence_top_at": "Γ", "conduction_bottom_at": "zone-boundary point k = (0, 1, 0)", "least_direct_gap_eV": 2.19, "least_direct_gap_at": "zone-boundary point k = (0, 1, 0)", "band_gap_with_spin_orbit_eV": 2.12}, "structure": {"cell": {"a": 8.134, "b": 13.74, "c": 8.142, "beta": 108.49}, "sites": [["Rb", "2a", 0, 0, 0], ["In", "2d", 0, 0.5, 0.5], ["In", "4g", 0, 0.3313, 0], ["In", "4h", 0, 0.1623, 0.5], ["Br", "4i", 0.2695, 0, 0.765], ["Br", "8j", 0.2398, 0.3294, 0.7386]], "relaxed_in": "r²SCAN+rVV10", "starting_structure": "a calculated one from the Alexandria database"}, "ground_state": {"method": "r²SCAN+rVV10", "program": "dft", "energy_above_hull_meV_per_atom": 72, "band_gap_eV": 1.72, "magnetic_order": "none"}, "notes_on_the_results": {"notes": ["The gap with spin–orbit coupling is HSE06's, less the 0.02 eV that the coupling takes from the gap in r²SCAN on this structure."]}, "run_times": {"this_property": ["HSE06 single point with band energies (12 atoms, 3×3×3 k-mesh, bands at 4 k-points): 33 s on 16 vCPUs (Intel Xeon).", "r²SCAN single point, 2 runs (12 atoms): 19 s (3×3×3 k-mesh) and 33 s (96 k-points) on 4 vCPUs (Intel Xeon).", "r²SCAN single point with band energies, 2 runs (12 atoms, 3×3×3 k-mesh): 6 s (bands at 37 k-points) and 12 s (bands at 80 k-points) on 16 vCPUs (Intel Xeon).", "r²SCAN+SOC single point with band energies (12 atoms, 3×3×3 k-mesh, with a search for the band edges over many further k-points): 11 s on 16 vCPUs (Intel Xeon).", "Together these used 20 vCPU-minutes.", "Of these, the runs added for a study of the band edges with spin–orbit coupling (methods run: r²SCAN, r²SCAN+SOC) used 11 vCPU-minutes.", "A calculation may also rest on runs that weren't added for it."]}}